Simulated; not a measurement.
{"formula": "SrSc3(BO3)4", "space_group": "R32", "property": "relaxed structure and formation energy", "method": {"name": "r²SCAN", "program": "dft", "known_error": "On oxides and halides in our tests, it missed measured formation enthalpies by 0.07 eV per atom and volumes by 1% on average. Its competing phases and elements may have used any of our builds. Put on one zero, their energies agreed within 0.13 meV per atom in nine of ten, but about one magnetic run in fifty ended in another state."}, "notes": ["A learned potential took the relaxation's first steps, and DFT finished it. No distortion of lower symmetry was looked for, except any that an order of spins or orbitals brings, so the crystal may be unstable against one.", "The hull is built from a list of measured and predicted phases of these elements, in the same method. Most of those were relaxed by a learned potential and then loosely by DFT, which in a few left the potential's cell as it was.", "In our tests the cohesive energies of 22 transition metals missed by 0.4 eV per atom on average, and a compound carries its elements' errors in proportion.", "The states at the Fermi level are averaged over about 0.1 eV.", "A label such as B1 counts that element's sites, in the structure's order.", "Our list of phases has no other structure of this formula, so none was compared.", "Without a U, r²SCAN can turn an insulating oxide or halide with moments into a metal.", "r²SCAN can give a metal moments that are too large, or that the real one lacks, and can choose the wrong order."], "caution": "Some of these results are doubtful; see the notes after them.", "structure": {"cell": {"a": 9.84, "c": 8.083}, "sites": [["Sr", "3a", 0, 0, 0], ["Sc", "9d", 0.5512, 0, 0], ["B", "3b", 0, 0, 0.5], ["B", "9e", 0.4467, 0, 0.5], ["O", "9e", 0.5871, 0, 0.5], ["O", "9e", 0.8603, 0, 0.5], ["O", "18f", 0.023, 0.2179, 0.1884]], "relaxed_in": "r²SCAN", "before_relaxation": {"source": "a calculated one from the Alexandria database", "space_group": "R32", "cell": {"a": 9.914, "c": 8.185}, "sites": [["Sr", "3a", 0, 0, 0], ["Sc", "9d", 0.5506, 0, 0], ["B", "3b", 0, 0, 0.5], ["B", "9e", 0.447, 0, 0.5], ["O", "9e", 0.5875, 0, 0.5], ["O", "9e", 0.8602, 0, 0.5], ["O", "18f", 0.0225, 0.2175, 0.1891]]}}, "values": {"formation_energy_eV_per_atom": -3.102, "energy_above_hull_meV_per_atom": 40, "cohesive_energy_eV_per_atom": 6.74, "band_gap_eV": 0.0, "states_at_fermi_level_per_eV_per_atom": 0.33, "unenhanced_sommerfeld_coefficient_mJ_per_K2_per_mol_of_atoms": 0.78, "density_g_per_cm3": 3.36, "volume_Å3_per_atom": 11.3, "magnetic_order": "ferromagnetic", "kind_of_order_is_decided_in_this_method": false, "net_moment_μB_per_formula_unit": 1.0, "dimensions_of_bonding": 3, "is_polar": false, "nearest_neighbours_Å": {"B–O": 1.36, "Sc–O": 2.04, "Sr–O": 2.55}, "neighbours": {"Sr": "6 O at 2.55 Å [distorted SrO₆ trigonal prism; 6 more O at 3.26 Å]", "Sc": "6 O (2 at 2.04, 2 at 2.14 and 2 at 2.15 Å) [ScO₆ octahedron, angles 78 to 97°]", "B1 and B2": "3 O at 1.36 to 1.38 Å", "O1 and O2": "1 B at 1.37 to 1.38 Å and 2 Sc at 2.14 to 2.15 Å", "O3": "1 B at 1.36 Å, 1 Sc at 2.04 Å (B–O–Sc 136°) and 1 Sr at 2.55 Å"}, "shortest_distances_of_other_pairs_Å": {"Sc–Sc": 3.34, "Sr–Sc": 3.95}, "lowest_mixture_of_other_formulas": [{"formula": "ScBO3", "space_group": "R-3c", "share_of_atoms": 0.675, "formation_energy_eV_per_atom": -3.273, "structure_is_from": "the Materials Project"}, {"formula": "Sr3Sc(BO3)3", "space_group": "R-3", "share_of_atoms": 0.24, "formation_energy_eV_per_atom": -3.181, "structure_is_from": "the Materials Project"}, {"formula": "SrB4O7", "space_group": "Pmn2_1", "share_of_atoms": 0.06, "formation_energy_eV_per_atom": -2.823, "structure_is_from": "the Materials Project"}, {"formula": "O2", "space_group": "C2/m", "share_of_atoms": 0.025, "formation_energy_eV_per_atom": -0.028, "structure_is_from": "the Materials Project"}], "energy_above_that_mixture_meV_per_atom": 40}, "notes_on_the_results": {"notes": ["Through its 6 O, Sr shares corners with 6 Sc and 6 B. Through its 6 O, Sc shares edges with 2 Sc, and corners with 2 Sr and 6 B. Through its 3 O, B1 shares corners with 6 Sc. Through its 3 O, B2 shares corners with 2 Sr and 4 Sc.", "The formation energy is relative to fcc Sr (ferromagnetic in r²SCAN, unlike the real metal; the moments lower that metal by about 8 meV per Sr atom), hcp Sc (ferromagnetic in r²SCAN, unlike the real metal; the moments lower that metal by about 40 meV per Sc atom), α-rhombohedral B and O₂ molecules.", "The magnetic order is undecided, since the lowest states are too close to rank with confidence.", "Its Fermi level lies about 0.3 eV below a gap of about 4.9 eV, with 1 hole between them for every 20 atoms. A functional without exact exchange, or a high symmetry, can spread out a carrier that the real crystal traps."]}, "run_times": {"relaxation_and_ground_state": ["The learned potential PET-MAD, first guess at the structure, which DFT may not use (20 atoms): 15 s on 4 vCPUs (AMD EPYC).", "r²SCAN single point, 2 runs (20 atoms): 14 s (144 k-points, light settings) and 18 s (54 k-points, spin-polarised) on 4 vCPUs (AMD EPYC).", "r²SCAN single point, 4 runs (20 atoms): from 9 s (144 k-points, spin-polarised, light settings) to 29 s (448 k-points, spin-polarised) on 16 vCPUs (AMD EPYC), summing to 64 s.", "r²SCAN relaxation, 2 runs (20 atoms, 176 k-points): 13 s (4 steps) and 28 s (spin-polarised, 5 steps) on 16 vCPUs (AMD EPYC).", "r²SCAN single point, 6 runs: from 10 s (20 atoms, 448 k-points) to 26 s (20 atoms, 144 k-points, spin-polarised, light settings) on 16 vCPUs (AMD EPYC), summing to 1.8 min.", "r²SCAN single point with band energies, 2 runs (20 atoms, 448 k-points, spin-polarised): 23 s (bands at 9 k-points) and 58 s (bands at 131 k-points) on 16 vCPUs (AMD EPYC).", "Together these used 81 vCPU-minutes."]}}